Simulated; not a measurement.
{"formula": "Ba2AlO3F", "space_group": "P4/nmm", "property": "relaxed structure and formation energy", "method": {"name": "r²SCAN", "program": "dft", "known_error": "On oxides and halides in our tests, it missed measured formation enthalpies by 0.07 eV per atom and volumes by 1% on average. Its competing phases and elements may have used any of our builds. Put on one zero, their energies agreed within 0.13 meV per atom in nine of ten, but about one magnetic run in fifty ended in another state."}, "notes": ["A learned potential took the relaxation's first steps, and DFT finished it. No distortion of lower symmetry was looked for, except any that an order of spins or orbitals brings, so the crystal may be unstable against one.", "The hull is built from a list of measured and predicted phases of these elements, in the same method. Most of those were relaxed by a learned potential and then loosely by DFT, which in a few left the potential's cell as it was.", "A label such as Ba1 counts that element's sites, in the structure's order.", "The formation energy is relative to bcc Ba, fcc Al, O₂ molecules and F₂ molecules.", "Our list of phases has no other structure of this formula, so none was compared.", "The gap in r²SCAN is typically 20 to 30% too narrow, by our tests."], "structure": {"origin_choice": 2, "cell": {"a": 3.856, "c": 14.213}, "sites": [["Ba", "2c", 0.25, 0.25, 0.102], ["Ba", "2c", 0.25, 0.25, 0.3767], ["Al", "2c", 0.25, 0.25, 0.776], ["O", "2c", 0.25, 0.25, 0.9032], ["O", "4f", 0.75, 0.25, 0.248], ["F", "2c", 0.25, 0.25, 0.5742]], "relaxed_in": "r²SCAN", "before_relaxation": {"source": "a calculated one from the Open Quantum Materials Database", "space_group": "P4/nmm", "origin_choice": 2, "cell": {"a": 3.866, "c": 14.083}, "sites": [["Ba", "2c", 0.25, 0.25, 0.1013], ["Ba", "2c", 0.25, 0.25, 0.378], ["Al", "2c", 0.25, 0.25, 0.7758], ["O", "2c", 0.25, 0.25, 0.9048], ["O", "4f", 0.75, 0.25, 0.2485], ["F", "2c", 0.25, 0.25, 0.5744]]}}, "values": {"formation_energy_eV_per_atom": -3.308, "energy_above_hull_meV_per_atom": 88, "cohesive_energy_eV_per_atom": 5.75, "band_gap_eV": 3.4, "gap_is_direct": false, "least_direct_gap_eV": 4.01, "density_g_per_cm3": 5.79, "volume_Å3_per_atom": 15.09, "magnetic_order": "none", "dimensions_of_bonding": 3, "is_polar": false, "nearest_neighbours_Å": {"Al–O": 1.81, "Ba–O": 2.66, "Ba–F": 2.81}, "neighbours": {"Ba1": "9 O (4 at 2.73, 1 at 2.82 and 4 at 2.83 Å)", "Ba2": "4 O at 2.66 Å and 5 F at 2.81 Å", "Al": "5 O (1 at 1.81 and 4 at 1.96 Å) [AlO₅ square pyramid]", "O1": "1 Al at 1.81 Å and 5 Ba (4 at 2.73 and 1 at 2.82 Å)", "O2": "2 Al at 1.96 Å (160° apart) and 4 Ba (2 at 2.66 and 2 at 2.83 Å)", "F": "5 Ba at 2.81 Å"}, "shortest_distances_of_other_pairs_Å": {"Ba–Al": 3.23, "Ba–Ba": 3.86, "Al–Al": 3.86}, "lowest_mixture_of_other_formulas": [{"formula": "Ba3AlO4F", "space_group": "Pnma", "share_of_atoms": 0.643, "formation_energy_eV_per_atom": -3.292, "structure_is_by_analogy": true}, {"formula": "Ba2Al3O6F", "space_group": "P-1", "share_of_atoms": 0.286, "formation_energy_eV_per_atom": -3.431, "structure_is_by_analogy": true}, {"formula": "BaF2", "space_group": "Fm-3m", "share_of_atoms": 0.071, "formation_energy_eV_per_atom": -4.183, "structure_is_from": "the Materials Project"}], "energy_above_that_mixture_meV_per_atom": 88}, "notes_on_the_results": {"notes": ["Through its 9 O, Ba1 shares faces with 5 Ba and 4 Al, edges with 4 Ba, and corners with 8 Ba and 1 Al. Through its 4 O and 5 F, Ba2 shares faces with 5 Ba, edges with 4 Ba and 4 Al, and corners with 8 Ba. Through its 5 O, Al shares faces with 4 Ba, edges with 4 Ba, and corners with 1 Ba and 4 Al (Al–O–Al 160°).", "No moments survive from a start with parallel spins.", "The band gap is indirect, from A to Γ. The least direct gap lies at Γ."]}, "run_times": {"relaxation_and_ground_state": ["The learned potential PET-MAD, first guess at the structure, which DFT may not use (14 atoms): 12 s on 4 vCPUs (AMD EPYC).", "r²SCAN single point, 2 runs (14 atoms): 13 s (50 k-points, spin-polarised) and 13 s (196 k-points) on 4 vCPUs (AMD EPYC).", "r²SCAN relaxation (14 atoms, 50 k-points, 6 steps): 15 s on 4 vCPUs (AMD EPYC).", "r²SCAN single point with band energies, 2 runs (14 atoms, 50 k-points): 9 s (bands at 6 k-points) and 15 s (bands at 41 k-points) on 4 vCPUs (AMD EPYC).", "Together these used 5.1 vCPU-minutes."]}}